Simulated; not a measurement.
{"formula": "WS2", "space_group": "P-6m2", "property": "surface energy and band edges", "of": {"face": "(0 0 0 1)", "termination": "S, with W at 1.56 Å beneath it as cut"}, "method": {"name": "r²SCAN+rVV10 on a slab, with HSE06 for the band edges that are marked so", "program": "dft", "known_error": "In our tests on ten faces, ionisation energies were on average 0.4 eV off in HSE06 and 0.8 in r²SCAN, and up to 1.1 and 1.7 too low (MgO), and seven faces' affinities 0.3 and 0.4 eV off on average, and up to 0.9 and 1.2; the surface energy is untested."}, "notes": ["Layers, chains or molecules can stay where the learned potential left them, with forces under the limit, so the outer atoms' moves are unsure.", "The cut breaks no bond between nearest neighbours.", "The slab is bare and stoichiometric. A learned potential (PET-OMat) chose its cut and starting positions, from which r²SCAN+rVV10 relaxed it, with its middle held. A reconstruction may have been missed.", "The remaining notes are on the crystal's structure and ground state.", "The gap in r²SCAN+rVV10 is typically 20 to 30% too narrow, by our tests.", "With spin–orbit coupling a gap in r²SCAN+rVV10 is usually too narrow, so it needn't be nearer the real one than the gap without."], "structure": {"cell": {"a": 3.168, "c": 6.833}, "sites": [["W", "1a", 0, 0, 0], ["S", "2h", "1/3", "2/3", 0.2288]], "relaxed_in": "r²SCAN+rVV10", "starting_structure": "a calculated one from the Alexandria database", "slab": {"atoms": 9, "thickness_A": 20.5, "surface_cell": {"a": 3.17, "b": 3.17, "gamma": 120.0}}}, "values": {"surface_energy_J_per_m2": 0.12, "cleavage_energy_meV_per_A2": 15.5, "ionisation_energy_eV": 5.53, "electron_affinity_eV": 4.04, "ionisation_energy_hse06_eV": 5.73, "electron_affinity_hse06_eV": 3.78, "gap_at_face_eV": 1.49, "tensile_surface_stress_averaged_over_directions_N_per_m": 0.0, "outer_atoms_move_out_from_slab_middle_A": {"S": 0.0}}, "measured": ["Measured on WS2 (R3m): electron affinity 3.62 eV (film, 1 layer, inverse photoemission with UPS).", "Measured on WS2 (R3m): ionisation energy 5.74 eV (film, 1 layer)."], "ground_state": {"method": "r²SCAN+rVV10", "program": "dft", "energy_above_hull_meV_per_atom": 24, "magnetic_order": "none"}, "notes_on_the_results": {"notes": ["The values leave out spin–orbit coupling, which takes the crystal's gap from 1.49 to 1.35 eV, and can move both band edges.", "The remaining notes are on the crystal's structure and ground state.", "The crystal lies 24 meV per atom above another structure of this formula, a measured one (COD 9012191) in space group P6_3/mmc."]}, "run_times": {"this_property": ["The learned potential PET-OMat, first guess at the structure, which DFT may not use (3 atoms): 7 s on 4 vCPUs (Intel Xeon).", "The learned potential PET-OMat, screening and relaxations of candidate slabs (at most 128 atoms, 12 faces): 70 s on 16 vCPUs (AMD EPYC).", "r²SCAN+rVV10 relaxation in a fixed cell, 2 runs (36 k-points, cell with vacuum, 2 steps): 8 s (6 atoms) and 11 s (9 atoms) on 4 vCPUs (Intel Xeon).", "r²SCAN+rVV10 single point, 4 runs: from 6 s (3 atoms, 196 k-points) to 9 s (9 atoms, 49 k-points, cell with vacuum) on 4 vCPUs (Intel Xeon), summing to 28 s.", "r²SCAN+rVV10 single point with band energies, 3 runs: from 4 s (3 atoms, 147 k-points, bands at 1 k-point) to 14 s (9 atoms, 49 k-points, bands at 19 k-points, cell with vacuum) on 4 vCPUs (Intel Xeon), summing to 23 s.", "HSE06 single point with band energies (3 atoms, 324 k-points, bands at 2 k-points): 14 s on 16 vCPUs (AMD EPYC).", "HSE06 single point (6 atoms, 16 k-points, cell with vacuum): 6 s on 16 vCPUs (Intel Xeon).", "Together these used 29 vCPU-minutes."]}}